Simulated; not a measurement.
{"formula": "Cs3Sr2UTe6", "space_group": "C2/m", "property": "relaxed structure and formation energy", "method": {"name": "r²SCAN+rVV10", "program": "dft", "known_error": "On compounds of Pa to Cm in our tests, with or without rVV10, it missed over 50 measured formation enthalpies by 0.07 to 0.08 eV per atom and 147 volumes by 2.2% on average. Its competing phases and elements may have used any of our builds. Put on one zero, their energies agreed within 0.13 meV per atom in nine of ten, but about one magnetic run in fifty ended in another state."}, "notes": ["A learned potential took the relaxation's first steps, and DFT finished it. No distortion of lower symmetry was looked for, except any that an order of spins or orbitals brings, so the crystal may be unstable against one.", "The values with spin–orbit coupling rest on a further run, with no atom moved and the spins started along c. All the others leave it out. With Pa to Cm we haven't tested the coupling's effect on the formation energy against measurement, and it can differ much between functionals and between programs.", "The hull is built from a list of measured and predicted phases of these elements, in the same method. Most of those were relaxed by a learned potential and then loosely by DFT, which in a few left the potential's cell as it was.", "In our tests the cohesive energies of Th to Cm missed by up to 1 eV per atom.", "A label such as Cs1 counts that element's sites, in the structure's order.", "The formation energy is relative to bcc Cs, fcc Sr (ferromagnetic in r²SCAN+rVV10, unlike the real metal; the moments lower that metal by about 8 meV per Sr atom), α-U and trigonal Te.", "Our list of phases has no other structure of this formula, so none was compared.", "A partly filled 5f shell has several states in r²SCAN, and a calculation can end in one that is up to 0.1 eV per atom above the lowest, with another gap and another ranking of the magnetic orders.", "The moments on uranium are the spins alone, without the orbital moment, which opposes the spin and is usually as large or larger. The real moments on uranium, and their order, may be quite different, or they may vanish.", "Uranium has no stable isotope, so this crystal is radioactive.", "Its gap is called direct or indirect in the zone of the magnetic cell, which is twice as large as the crystal's primitive cell and folds its bands.", "With moments on an open 5f shell, the gap in r²SCAN+rVV10 was typically one to two thirds of HSE06's in our tests, both without spin–orbit coupling, which may narrow them.", "r²SCAN+rVV10 can choose the wrong magnetic order, or give one to a crystal that really has none."], "values": {"formation_energy_eV_per_atom": -1.478, "energy_above_hull_meV_per_atom": 6, "cohesive_energy_eV_per_atom": 3.75, "band_gap_eV": 1.05, "gap_is_direct": false, "least_direct_gap_eV": 1.09, "density_g_per_cm3": 5.17, "volume_Å3_per_atom": 42.22, "magnetic_order": "antiferromagnetic", "kind_of_order_is_decided_in_this_method": true, "net_moment_μB_per_formula_unit": 0.0, "formation_energy_with_spin_orbit_eV_per_atom": -1.487, "band_gap_with_spin_orbit_eV": 1.01, "dimensions_of_bonding": 3, "is_polar": false, "nearest_neighbours_Å": {"U–Te": 3.02, "Sr–Te": 3.32, "Cs–Te": 3.75}, "neighbours": {"Cs1": "6 Te (4 at 3.75 and 2 at 3.97 Å) [CsTe₆ octahedron, angles 70 to 110°]", "Cs2": "6 Te (2 at 3.75, 2 at 3.80 and 2 at 3.89 Å) [CsTe₆ octahedron, angles 69 to 107°]", "Sr": "6 Te (2 at 3.32, 2 at 3.33 and 2 at 3.34 Å) [SrTe₆ octahedron, angles 79 to 96°]", "U": "6 Te (4 at 3.02 and 2 at 3.03 Å) [UTe₆ octahedron]", "Te1": "1 U at 3.03 Å, 2 Sr at 3.34 Å and 3 Cs (2 at 3.80 and 1 at 3.97 Å)", "Te2": "1 U at 3.02 Å, 2 Sr at 3.32 and 3.33 Å and 3 Cs (2 at 3.75 and 1 at 3.89 Å)"}, "lowest_mixture_of_other_formulas": [{"formula": "Cs2UTe3", "space_group": "P2_1/c", "share_of_atoms": 0.5, "formation_energy_eV_per_atom": -1.241, "structure_is_by_analogy": true}, {"formula": "SrTe", "space_group": "Fm-3m", "share_of_atoms": 0.333, "formation_energy_eV_per_atom": -2.04, "structure_is_from": "the Materials Project"}, {"formula": "Cs2Te2", "space_group": "Pbam", "share_of_atoms": 0.167, "formation_energy_eV_per_atom": -1.103, "structure_is_from": "the Materials Project"}], "energy_above_that_mixture_meV_per_atom": 6}, "structure": {"cell": {"a": 8.166, "b": 14.097, "c": 9.206, "beta": 107.03}, "sites": [["Cs", "2a", 0, 0, 0], ["Cs", "4g", 0, 0.3224, 0], ["Sr", "4h", 0, 0.1651, 0.5], ["U", "2d", 0, 0.5, 0.5], ["Te", "4i", 0.2643, 0, 0.7006], ["Te", "8j", 0.2169, 0.3475, 0.6948]], "relaxed_in": "r²SCAN+rVV10", "before_relaxation": {"source": "a calculated one from the Alexandria database", "space_group": "C2/m", "cell": {"a": 8.274, "b": 14.302, "c": 9.29, "beta": 107.25}, "sites": [["Cs", "2a", 0, 0, 0], ["Cs", "4g", 0, 0.3253, 0], ["Sr", "4h", 0, 0.1656, 0.5], ["U", "2d", 0, 0.5, 0.5], ["Te", "4i", 0.2648, 0, 0.6965], ["Te", "8j", 0.2156, 0.3485, 0.6931]]}}, "notes_on_the_results": {"notes": ["Through its 6 Te, Sr shares edges with 3 Sr and 3 U. Through its 6 Te, U shares edges with 6 Sr. That count leaves out Cs.", "The relaxed crystal is itself among the listed phases, one from Alexandria."]}, "run_times": {"relaxation_and_ground_state": ["The learned potential PET-OMat, first guess at the structure, which DFT may not use (12 atoms): 9 s on 4 vCPUs (Intel Xeon).", "r²SCAN+rVV10 single point, 7 runs (12 atoms): from 7 s (3×3×3 k-mesh, light settings) to 44 s (3×3×3 k-mesh, spin-polarised) on 4 vCPUs, summing to 2.8 min.", "r²SCAN+rVV10 single point, 5 runs (24 atoms, 12 k-points, spin-polarised, light settings): 8 to 18 s each on 16 vCPUs (AMD EPYC), summing to 61 s.", "r²SCAN+rVV10 relaxation, 4 runs (spin-polarised): from 73 s (12 atoms, 96 k-points, 2 steps) to 3.4 min (24 atoms, 48 k-points, 2 steps) on 16 vCPUs (AMD EPYC), summing to 8.1 min.", "r²SCAN+rVV10 single point with band energies, 4 runs (24 atoms, spin-polarised): from 28 s (8 k-points, bands at 12 k-points) to 82 s (48 k-points, bands at 37 k-points) on 16 vCPUs (AMD EPYC), summing to 4.0 min.", "r²SCAN+rVV10+SOC single point with band energies (24 atoms, 8 k-points, bands at 12 k-points): 88 s on 16 vCPUs (AMD EPYC).", "Together these used 4.1 vCPU-hours."]}}